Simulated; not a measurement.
{"formula": "NaAsSe2", "space_group": "Pbca", "property": "relaxed structure and ground state", "method": {"name": "vdW-DF3-opt2", "program": "VASP 6.6.1", "in_general": "The crystal is relaxed with density functional theory in VASP, a plane-wave PAW code, using vdW-DF3-opt2, a nonlocal van der Waals functional, with spin. DFT starts from a learned potential's guess (PET-MAD or PET-OMat) where that lies near the starting structure, and from the starting structure too where the guess goes far. A few collinear magnetic orders are tried wherever a moment survives, and the relaxation keeps the starting symmetry unless such an order lowers it. All this is at 0 K, for perfectly ordered crystals, without zero-point energy, spin–orbit coupling or a Hubbard U. VASP gives the energies, forces and stresses, and our own optimiser moves the atoms and the cell, with the stress corrected for the finite cutoff."}, "values": {"volume_Å3_per_atom": 25.69, "density_g_per_cm3": 4.13, "formation_energy_eV_per_atom": -0.533, "band_gap_eV": 0.95, "least_direct_gap_eV": 0.99, "magnetic_order": "none"}, "structure": {"cell": {"a": 5.805, "b": 24.035, "c": 11.786}, "sites": [["Na", "8c", 0.2268, 0.252, 0.1236], ["Na", "8c", 0.2402, 0.4977, 0.6245], ["As", "8c", 0.2125, 0.6084, 0.8549], ["As", "8c", 0.2524, 0.1425, 0.3548], ["Se", "8c", 0.1831, 0.1262, 0.1475], ["Se", "8c", 0.2265, 0.2395, 0.3735], ["Se", "8c", 0.2187, 0.124, 0.6473], ["Se", "8c", 0.2404, 0.5114, 0.8743]], "relaxed_in": "vdW-DF3-opt2", "starting_structure": "a measured one from the Crystallography Open Database", "before_relaxation": {"space_group": "Pbca", "cell": {"a": 5.83, "b": 24.27, "c": 11.82}, "sites": [["Na", "8c", 0.199, 0.2481, 0.1247], ["Na", "8c", 0.2401, 0.5007, 0.6266], ["As", "8c", 0.2122, 0.6122, 0.8565], ["As", "8c", 0.2252, 0.1385, 0.3559], ["Se", "8c", 0.1426, 0.1219, 0.1553], ["Se", "8c", 0.2031, 0.2331, 0.3734], ["Se", "8c", 0.2068, 0.1284, 0.6553], ["Se", "8c", 0.2405, 0.5182, 0.8761]]}}, "measured": ["Measured at an unlisted temperature: a = 5.830 Å, b = 24.270 Å and c = 11.820 Å (Eisenmann and Schäfer, Zeitschrift für anorganische und allgemeine Chemie 456, 87, 1979; COD 1527333). The relaxed volume is 1.7% smaller. In the measured cell, the relaxed fractional coordinates put every atom within 0.28 Å of its measured place."], "notes_on_the_results": {"notes": ["Relaxed NaAsSe₂: space group Pbca, 64 atoms in the primitive cell, 25.69 Å³ per atom, 4.13 g/cm³", "Neighbours: Na1 and Na2 have 6 Se at 2.92 to 3.06 Å [NaSe₆ octahedron, angles 79 to 103°]. As1 and As2 have 3 Se at 2.35 to 2.53 Å [AsSe₃ trigonal pyramid]. Se1 and Se3 have 2 As at 2.51 to 2.53 Å (98° apart) and 2 Na at 2.99 to 3.06 Å. Se2 and Se4 have 1 As at 2.35 Å and 4 Na at 2.92 to 2.96 Å.", "Formation energy: −0.533 eV per atom, from bcc Na (space group Im-3m), grey As (space group R-3m) and trigonal Se (space group P3_121).", "Magnetism: no moments survive from a start with parallel spins.", "Band gap (vdW-DF3-opt2): 0.95 eV, indirect, from a point near k = (0.33, 0, 0) to Γ. The least direct gap is 0.99 eV, at Γ. Here k is in the reciprocal axes of the conventional cell."]}, "run_times": {"this_calculation": ["The learned potential PET-MAD, first guess at the structure, which DFT may not use (64 atoms): 12 s on 4 vCPUs (Intel Xeon).", "VASP, vdW-DF3-opt2 single point, 2 runs (64 atoms): 11 min (12 k-points) and 11 min (6 k-points, spin-polarised, light settings) on 32 vCPUs (AMD EPYC).", "The learned potential PET-OMat, finite-difference Hessian to precondition DFT's relaxation, 2 runs (64 atoms): 16 s each on 4 vCPUs (AMD EPYC).", "VASP, vdW-DF3-opt2 relaxation, 2 runs (64 atoms): 40 min (8 k-points, 6 steps) and 43 min (6 k-points, 7 steps) on 32 vCPUs (AMD EPYC).", "VASP, vdW-DF3-opt2 single point with band energies (64 atoms, 12 k-points, bands at 66 k-points): 63 min on 32 vCPUs (AMD EPYC).", "Together these used 90 vCPU-hours."]}}